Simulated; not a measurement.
{"formula": "SrZnOS", "space_group": "P6_3mc", "property": "relaxed structure and formation energy", "method": {"name": "r²SCAN", "program": "dft", "known_error": "On compounds other than oxides and halides in our tests, it missed measured formation enthalpies by 0.06 eV per atom and volumes by 1.6% on average. Its competing phases and elements may have used any of our builds. Put on one zero, their energies agreed within 0.13 meV per atom in nine of ten, but about one magnetic run in fifty ended in another state."}, "notes": ["A learned potential took the relaxation's first steps, and DFT finished it. No distortion of lower symmetry was looked for, except any that an order of spins or orbitals brings, so the crystal may be unstable against one.", "The hull is built from a list of measured and predicted phases of these elements, in the same method. Most of those were relaxed by a learned potential and then loosely by DFT, which in a few left the potential's cell as it was.", "Our list of phases has no other structure of this formula, so none was compared.", "The gap in r²SCAN is typically 20 to 30% too narrow, by our tests."], "values": {"formation_energy_eV_per_atom": -2.054, "energy_above_hull_meV_per_atom": 0, "cohesive_energy_eV_per_atom": 4.32, "band_gap_eV": 3.13, "gap_is_direct": true, "least_direct_gap_eV": 3.13, "density_g_per_cm3": 4.35, "volume_Å3_per_atom": 19.17, "magnetic_order": "none", "dimensions_of_bonding": 3, "is_polar": true, "nearest_neighbours_Å": {"Zn–O": 1.89, "Sr–O": 2.39, "Zn–S": 2.41}, "neighbours": {"Sr": "3 O at 2.39 Å and 3 S at 3.20 Å [1 more S at 3.52 Å]", "Zn": "1 O at 1.89 Å and 3 S at 2.41 Å [ZnOS₃ tetrahedron]", "O": "1 Zn at 1.89 Å and 3 Sr at 2.39 Å", "S": "3 Zn at 2.41 Å and 3 Sr at 3.20 Å"}, "shortest_distances_of_other_pairs_Å": {"Sr–Zn": 3.5, "Sr–Sr": 3.91, "Zn–Zn": 3.91}, "lowest_mixture_of_other_formulas": [{"formula": "ZnO", "space_group": "P6_3mc", "share_of_atoms": 0.5, "formation_energy_eV_per_atom": -1.636, "structure_is_from": "the Materials Project"}, {"formula": "SrS", "space_group": "Fm-3m", "share_of_atoms": 0.5, "formation_energy_eV_per_atom": -2.464, "structure_is_from": "the Materials Project"}], "energy_above_that_mixture_meV_per_atom": -3}, "structure": {"cell": {"a": 3.911, "c": 11.575}, "sites": [["Sr", "2b", "1/3", "2/3", 0], ["Zn", "2a", 0, 0, 0.2307], ["O", "2a", 0, 0, 0.0678], ["S", "2b", "1/3", "2/3", 0.3038]], "relaxed_in": "r²SCAN", "before_relaxation": {"source": "a calculated one, made by putting other elements into a structure from the Materials Project or the Crystallography Open Database and relaxing it with the learned potential PET-OMat", "space_group": "P6_3mc", "cell": {"a": 3.943, "c": 11.736}, "sites": [["Sr", "2b", "1/3", "2/3", 0], ["Zn", "2a", 0, 0, 0.2305], ["O", "2a", 0, 0, 0.0671], ["S", "2b", "1/3", "2/3", 0.304]]}}, "notes_on_the_results": {"notes": ["Through its 3 O and 3 S, Sr shares edges with 6 Sr and 3 Zn, and corners with 6 Zn. Through its 1 O and 3 S, Zn shares edges with 3 Sr, and corners with 6 Sr and 6 Zn (Zn–S–Zn 108°).", "The formation energy is relative to fcc Sr (ferromagnetic in r²SCAN, unlike the real metal; the moments lower that metal by about 8 meV per Sr atom), hcp Zn, O₂ molecules and orthorhombic S₈.", "The relaxed crystal is itself among the listed phases, one from OQMD.", "No moments survive from a start with parallel spins.", "The band gap is direct, at Γ."]}, "run_times": {"relaxation_and_ground_state": ["r²SCAN single point, 2 runs (8 atoms): 9 s (72 k-points, spin-polarised) and 10 s (400 k-points) on 4 vCPUs (AMD EPYC).", "r²SCAN relaxation (8 atoms, 72 k-points, 5 steps): 6 s on 4 vCPUs (AMD EPYC).", "r²SCAN single point with band energies, 2 runs (8 atoms, 72 k-points): 5 s (bands at 3 k-points) and 11 s (bands at 63 k-points) on 4 vCPUs (AMD EPYC).", "Together these used 2.7 vCPU-minutes."]}}